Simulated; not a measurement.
{"formula": "Bi6MgO4(AsO4)4", "space_group": "P-1", "property": "electric field gradients and quadrupole couplings", "method": {"name": "r²SCAN", "program": "dft", "known_error": "In our tests on 74 crystals, 83 quadrupole couplings of various elements lay typically 10% from the measured ones, and within 25% four times in five, though small ones can be far off."}, "notes": ["The gradients are for atoms at rest. Vzz is the tensor's principal value of largest size. A coupling is the size of eQVzz/h, for the isotope's tabulated quadrupole moment Q (Stone, IAEA, INDC(NDS)-0833, 2021, and for Bi arXiv:2503.19488). A site's number counts its element's sites in the structure's order. The gradients are calculated with harder PAW data than usual, which can change the gradients at elements other than Bi by about a tenth.", "Spin–orbit coupling is left out, which can move the gradients at and beside Bi. In our tests it moved some heavy elements' by next to nothing, and Bi's in Bi₂Se₃ by over half.", "The remaining notes are on the crystal's structure and ground state.", "With spin–orbit coupling a gap in r²SCAN is usually too narrow, so it needn't be nearer the real one than the gap without."], "caution": "Some of these results are doubtful; see the notes after them.", "structure": {"cell": {"a": 7.011, "b": 7.746, "c": 9.523, "alpha": 105.96, "beta": 94.47, "gamma": 113.87}, "sites": [["Bi", "2i", 0.1948, 0.7, 0.675], ["Bi", "2i", 0.3505, 0.1369, 0.5223], ["Bi", "2i", 0.4244, 0.7895, 0.0723], ["Mg", "1a", 0, 0, 0], ["As", "2i", 0.0578, 0.2562, 0.7743], ["As", "2i", 0.3214, 0.3708, 0.241], ["O", "2i", 0.0707, 0.8175, 0.4057], ["O", "2i", 0.0744, 0.2039, 0.2445], ["O", "2i", 0.1003, 0.8432, 0.1145], ["O", "2i", 0.1638, 0.51, 0.8407], ["O", "2i", 0.2522, 0.1797, 0.7605], ["O", "2i", 0.3213, 0.2662, 0.0586], ["O", "2i", 0.335, 0.6022, 0.2929], ["O", "2i", 0.3494, 0.8984, 0.8891], ["O", "2i", 0.445, 0.9613, 0.6257], ["O", "2i", 0.4774, 0.6218, 0.6435]], "relaxed_in": "r²SCAN", "starting_structure": "a guess, made by putting other elements into another crystal's structure, and relaxing or resizing it with learned potentials"}, "values": {"sites": {"Bi1": {"Vzz_1e21_V_per_m2": -74.8, "asymmetry": 0.33, "Vzz_axis": "towards a neighbouring O", "isotope": "209Bi", "quadrupole_coupling_size_MHz": 763, "highest_NQR_line_MHz": 126}, "Bi2": {"Vzz_1e21_V_per_m2": -52.6, "asymmetry": 0.29, "Vzz_axis": "at 13° to its shortest bond (to O)", "isotope": "209Bi", "quadrupole_coupling_size_MHz": 537, "highest_NQR_line_MHz": 88.8}, "Bi3": {"Vzz_1e21_V_per_m2": -42.5, "asymmetry": 0.35, "Vzz_axis": "at 27° to its shortest bond (to O)", "isotope": "209Bi", "quadrupole_coupling_size_MHz": 434, "highest_NQR_line_MHz": 71.5}, "Mg": {"Vzz_1e21_V_per_m2": 2.18, "asymmetry": 0.74, "isotope": "25Mg", "quadrupole_coupling_size_MHz": 10.5, "highest_NQR_line_MHz": 2.9}, "As1": {"Vzz_1e21_V_per_m2": 1.68, "asymmetry": 0.69, "isotope": "75As", "quadrupole_coupling_size_MHz": 12.6, "highest_NQR_line_MHz": 6.81}, "As2": {"Vzz_1e21_V_per_m2": 4.43, "asymmetry": 0.8, "isotope": "75As", "quadrupole_coupling_size_MHz": 33.3, "highest_NQR_line_MHz": 18.3}, "O1": {"Vzz_1e21_V_per_m2": 12.2, "asymmetry": 0.49, "isotope": "17O", "quadrupole_coupling_size_MHz": 7.54, "highest_NQR_line_MHz": 2.17}, "O2": {"Vzz_1e21_V_per_m2": 11.6, "asymmetry": 0.17, "isotope": "17O", "quadrupole_coupling_size_MHz": 7.17, "highest_NQR_line_MHz": 2.14}, "O3": {"Vzz_1e21_V_per_m2": 13.0, "asymmetry": 0.42, "isotope": "17O", "quadrupole_coupling_size_MHz": 8.08, "highest_NQR_line_MHz": 2.35}, "O4": {"Vzz_1e21_V_per_m2": 12.2, "asymmetry": 0.5, "isotope": "17O", "quadrupole_coupling_size_MHz": 7.52, "highest_NQR_line_MHz": 2.16}, "O5": {"Vzz_1e21_V_per_m2": 12.3, "asymmetry": 0.33, "isotope": "17O", "quadrupole_coupling_size_MHz": 7.63, "highest_NQR_line_MHz": 2.24}, "O6": {"Vzz_1e21_V_per_m2": 12.0, "asymmetry": 0.3, "isotope": "17O", "quadrupole_coupling_size_MHz": 7.43, "highest_NQR_line_MHz": 2.19}, "O7": {"Vzz_1e21_V_per_m2": 12.5, "asymmetry": 0.24, "isotope": "17O", "quadrupole_coupling_size_MHz": 7.74, "highest_NQR_line_MHz": 2.3}, "O8": {"Vzz_1e21_V_per_m2": -7.63, "asymmetry": 0.52, "isotope": "17O", "quadrupole_coupling_size_MHz": 4.72, "highest_NQR_line_MHz": 1.35}, "O9": {"Vzz_1e21_V_per_m2": -4.62, "asymmetry": 0.57, "isotope": "17O", "quadrupole_coupling_size_MHz": 2.86, "highest_NQR_line_MHz": 0.812}, "O10": {"Vzz_1e21_V_per_m2": 13.0, "asymmetry": 0.2, "isotope": "17O", "quadrupole_coupling_size_MHz": 8.02, "highest_NQR_line_MHz": 2.39}}}, "ground_state": {"method": "r²SCAN", "program": "dft", "energy_above_hull_meV_per_atom": 0, "magnetic_order": "none"}, "notes_on_the_results": {"notes": ["By Löwdin's projections, Bi1's p orbital along the axis of Vzz holds 0.67 electrons, and the two across it 0.49 each on average; Bi2's p orbital along the axis of Vzz holds 0.62 electrons, and the two across it 0.49 each on average; Bi3's p orbital along the axis of Vzz holds 0.56 electrons, and the two across it 0.48 each on average. These counts move charge from anions to cations, so they compare only between sites with like neighbours, and to about 0.03 electron. In our tests an imbalance of under 0.2 electron followed the gradient poorly.", "Where the asymmetry is near 1, Vzz's sign and axis say little.", "The remaining notes are on the crystal's structure and ground state.", "The ground state's band edges weren't searched for again with spin–orbit coupling, so its gap with that may be too wide.", "Without spin–orbit coupling, a wide gap in r²SCAN of an oxide of Bi is typically within about 10% of the measured edge of absorption."]}, "run_times": {"this_property": ["r²SCAN single point with electric field gradients (31 atoms, 100 k-points, 800 eV cutoff): 62 s on 16 vCPUs (AMD EPYC).", "r²SCAN single point (31 atoms, 100 k-points): 33 s on 16 vCPUs (AMD EPYC).", "Together these used 25 vCPU-minutes."]}}